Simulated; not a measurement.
{"formula": "VNi3Zn2", "space_group": "P4/mmm", "property": "relaxed structure and formation energy", "method": {"name": "r²SCAN", "program": "dft", "known_error": "On alloys and other crystals with few anions or none in our tests, it missed measured formation enthalpies by 0.05 eV per atom and volumes by 1.5% on average. Its competing phases and elements may have used any of our builds. Put on one zero, their energies agreed within 0.13 meV per atom in nine of ten, but about one magnetic run in fifty ended in another state."}, "notes": ["A learned potential took the relaxation's first steps, and DFT finished it. No distortion of lower symmetry was looked for, except any that an order of spins or orbitals brings, so the crystal may be unstable against one.", "The hull is built from a list of measured and predicted phases of these elements, in the same method. Most of those were relaxed by a learned potential and then loosely by DFT, which in a few left the potential's cell as it was.", "In our tests the cohesive energies of 22 transition metals missed by 0.4 eV per atom on average, and a compound carries its elements' errors in proportion.", "The states at the Fermi level are averaged over about 0.1 eV.", "A label such as Ni1 counts that element's sites, in the structure's order.", "The formation energy is relative to bcc V, ferromagnetic fcc Ni and hcp Zn.", "Our list of phases has no other structure of this formula, so none was compared."], "values": {"formation_energy_eV_per_atom": -0.225, "energy_above_hull_meV_per_atom": 12, "cohesive_energy_eV_per_atom": 3.82, "band_gap_eV": 0.0, "states_at_fermi_level_per_eV_per_atom": 0.58, "unenhanced_sommerfeld_coefficient_mJ_per_K2_per_mol_of_atoms": 1.37, "density_g_per_cm3": 8.55, "volume_Å3_per_atom": 11.58, "magnetic_order": "none", "dimensions_of_bonding": 3, "is_polar": false, "nearest_neighbours_Å": {"Ni–Zn": 2.5, "V–Ni": 2.53}, "neighbours": {"V": "8 Ni at 2.53 Å and 4 V at 2.59 Å [cuboctahedron]", "Ni1": "8 Zn at 2.50 Å and 4 Ni at 2.59 Å [cuboctahedron]", "Ni2": "4 Zn at 2.52 Å, 4 V at 2.53 Å and 4 Ni at 2.59 Å [cuboctahedron]", "Zn": "8 Ni (4 at 2.50 and 4 at 2.52 Å) and 4 Zn at 2.59 Å [cuboctahedron]"}, "shortest_distances_of_other_pairs_Å": {"V–Zn": 3.48}, "lowest_mixture_of_other_formulas": [{"formula": "NiZn", "space_group": "P4/mmm", "share_of_atoms": 0.667, "formation_energy_eV_per_atom": -0.254, "structure_is_from": "the Materials Project"}, {"formula": "V3Ni2", "space_group": "P2/m", "share_of_atoms": 0.208, "formation_energy_eV_per_atom": -0.192, "structure_is_from": "the Materials Project"}, {"formula": "VNi2", "space_group": "Immm", "share_of_atoms": 0.125, "formation_energy_eV_per_atom": -0.226, "structure_is_from": "the Materials Project"}], "energy_above_that_mixture_meV_per_atom": 12}, "structure": {"cell": {"a": 2.59, "c": 10.359}, "sites": [["V", "1a", 0, 0, 0], ["Ni", "1d", 0.5, 0.5, 0.5], ["Ni", "2h", 0.5, 0.5, 0.1685], ["Zn", "2g", 0, 0, 0.3363]], "relaxed_in": "r²SCAN", "before_relaxation": {"source": "a calculated one from the Alexandria database", "space_group": "P4/mmm", "cell": {"a": 2.627, "c": 10.46}, "sites": [["V", "1a", 0, 0, 0], ["Ni", "1d", 0.5, 0.5, 0.5], ["Ni", "2h", 0.5, 0.5, 0.1672], ["Zn", "2g", 0, 0, 0.336]]}}, "notes_on_the_results": {"notes": ["The relaxed crystal is itself among the listed phases, one from Alexandria.", "No lower state came from starting with parallel or opposed spins."]}, "run_times": {"relaxation_and_ground_state": ["The learned potential PET-OMat, first guess at the structure, which DFT may not use (6 atoms): 14 s on 4 vCPUs (AMD EPYC).", "r²SCAN single point, 10 runs: from 6 s (6 atoms, 484 k-points, light settings) to 28 s (12 atoms, 256 k-points, spin-polarised, light settings) on 4 vCPUs (AMD EPYC), summing to 2.4 min.", "r²SCAN relaxation (6 atoms, 512 k-points, 6 steps): 13 s on 4 vCPUs (AMD EPYC).", "r²SCAN relaxation (6 atoms, 1,200 k-points, 6 steps): 9 s on 16 vCPUs (AMD EPYC).", "r²SCAN single point with band energies (6 atoms, 676 k-points, bands at 291 k-points): 18 s on 4 vCPUs (AMD EPYC).", "Together these used 15 vCPU-minutes."]}}